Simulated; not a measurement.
{"formula": "LaS2", "space_group": "Pnma", "property": "point defect", "of": {"defect": "interstitial H"}, "method": {"name": "HSE06 supercell at one k-point, with the atoms held where r²SCAN left them after a search in PBEsol, and corrected for its size", "program": "VASP 6.6.1, with our DFT code for the band gap and the permittivities, and pydefect 0.10.1 for the correction", "known_error": "Hydrogen's levels were 0.09 eV from measured ones on average in eight semiconductors."}, "notes": ["Charges from +1 to −1 were calculated, in a supercell of 96 atoms whose images lie 11.7 Å apart. There, at one mean-value k-point, away from Γ, VASP relaxed twelve defect structures with PBEsol, and then, with r²SCAN, the best at each charge that the defect held. A relaxation stops, often at its first step in the second functional, once it is predicted to gain under 4 meV more in the first or 8 meV in the second, and that gain is counted. One that runs out of steps may have up to 50 meV left. The size correction (after Kumagai and Oba) uses a static permittivity of 16.3 to 19.6 by axis.", "Only its likeliest places were calculated, so a lower one may have been missed. Only the nearest neighbours are listed, so longer bonds may be left out.", "A shallow level's depth isn't the hybrid's own, since the model takes its mass and permittivity from the study in r²SCAN."], "caution": "Some of these results are doubtful; see the notes after them.", "structure": {"cell": {"a": 8.185, "b": 16.42, "c": 4.165}, "sites": [["La", "8d", 0.1301, 0.1116, 0.2161], ["S", "4c", 0.0995, 0.25, 0.6591], ["S", "4c", 0.3939, 0.25, 0.1432], ["S", "8d", 0.1255, 0.5672, 0.2378]], "relaxed_in": "r²SCAN", "starting_structure": "a calculated one from the Materials Project"}, "values": {"host_band_gap_eV": 1.3, "stable_charges": [1, 0], "transition_levels": [{"charges": "+1/0", "above_valence_band_eV": 1.29, "below_conduction_band_eV": 0.02, "kind": "shallow donor"}]}, "ground_state": {"method": "r²SCAN", "program": "our DFT code", "energy_above_hull_meV_per_atom": 0, "magnetic_order": "none"}, "notes_on_the_results": {"notes": ["VASP then ran HSE06 on four of the defect's structures and on the perfect cell, with the atoms held. Those are the states that were stable in r²SCAN or might become so, and the hybrid hasn't tested any other charge. The valence-band top is the perfect cell's highest level, moved by r²SCAN's step from its k-point to the true top, and the gap of 1.3 eV is HSE06's by our DFT code.", "As the Fermi level rises through the gap, the defect's charge goes from +1 to 0. (+1/0) is shallow: no deeper state of its electron was found, and a hydrogen-like model with a calculated band mass of 0.44 free-electron masses binds it by roughly 0.018 eV. No negative state was found to be stable in the gap (though the crossing (+1/−1) lies only 0.15 eV inside the conduction band).", "Counting from the valence-band top, the study from r²SCAN's energies, in the same gap, has (+1/0) shallow, about 0.018 eV from the conduction-band bottom by a hydrogen-like model.", "At a charge of +1, it has 1 S at 1.36 Å, and one S atom has moved 0.9 Å away from it.", "Much of the conduction-band bottom lies on La, whose 4f levels r²SCAN misplaces, so the defect's levels are less sure than usual.", "These further numbers aren't settled. Another state at a charge of 0 isn't counted, since some of the charge is in a band. If it is counted, then by HSE06's own states, at +1, 0 and −1, (+1/0) lies 0.24 eV inside the conduction band. The energy of so spread an electron depends on the cell. At its one k-point, the perfect crystal's lowest empty level lies 0.40 eV above the conduction-band bottom, and the electron gains up to 0.06 eV by exchange with itself.", "The remaining notes are on the crystal's structure and ground state.", "The crystal's relaxation began in space group Pna2_1 with 24 atoms in the primitive cell, and ended within 0.03 Å of the higher symmetry of space group Pnma.", "At its size, the gap in r²SCAN is typically 20 to 40% too narrow, by our tests, and can be under half the real one."]}, "run_times": {"this_property": ["Our DFT code, r²SCAN single point (24 atoms, 16 k-points): 20 s on 4 vCPUs (AMD EPYC).", "Our DFT code, HSE06 single point with band energies (24 atoms, 30 k-points, bands at 1 k-point): 3.4 min on 32 vCPUs (AMD EPYC).", "Our DFT code, r²SCAN single point with band energies (24 atoms, 32 k-points, bands at 4 k-points): 36 s on 4 vCPUs (AMD EPYC).", "Our DFT code, r²SCAN DFPT Γ-point phonons, permittivity and Born charges with their ground state (24 atoms, 40 k-points, further k-points of its own for the field's response): 2.6 min on 16 vCPUs (AMD EPYC).", "pydefect, finite-size charge corrections, 14 runs: 2 to 3 s each on 4 vCPUs (AMD EPYC), summing to 39 s.", "Its runs, timed or not, include those on the perfect crystal, and the semilocal search for the defect's structures."]}}